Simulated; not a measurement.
{"formula": "CsK2TaTe4", "space_group": "I-42m", "property": "orbital make-up of the electronic states", "method": {"name": "r²SCAN+rVV10, with Löwdin's projections of the states", "program": "our DFT code", "known_error": "In our tests on 61 crystals, our DFT code and VASP agreed within 0.05 eV on a centre and 1 point on a share nine times in ten, but another choice of orbitals often changes a share by 10 to 60% of itself, and typically moves a centre by 0.1 eV, or by 0.3 for an early metal's d and 0.7 for a metal's p."}, "notes": ["Our DFT code projects the states on free atoms' orbitals, made orthogonal by Löwdin's method, and our own script averages over energy, so counts and shares are approximate.", "A shell's centre is the mean energy of the middle 80% of its filled states, over all its element's atoms, and its marks are the means around their 10% and 90% points. Its count includes its share of the bonds, so a formally empty shell has one too.", "Energies are from the valence-band top, and states are counted down to −17 eV. A shell may have gaps between its marks, so its centre is a mean and needn't be a level. Weight in a distant band can pull a mark far out, and the centre too.", "The shares of the highest filled and the lowest empty state are means over any states that are degenerate with them. Those within 0.3 eV can differ, since a flatter band nearby can outweigh that state.", "The rest of the states lies in shells that aren't named, such as most elements' outer s, or in no orbital, as between the atoms. Most metals' empty p shells aren't projected on, so their neighbours' counts and shares take in part of that weight.", "The empty d shell of Cs isn't projected on, so the other atoms' shares take in part of that weight.", "These states are calculated without spin–orbit coupling, which would split Cs 5p, Ta 5d and Te 5p.", "The remaining notes are on the crystal's structure and ground state.", "The gap in r²SCAN+rVV10 is typically 20 to 30% too narrow, by our tests.", "With spin–orbit coupling a gap in r²SCAN+rVV10 is usually too narrow, so it needn't be nearer the real one than the gap without."], "values": {"filled_shells": {"Cs 5p": {"electrons_per_atom": 6.0, "centre_eV": -8.3, "lower_mark_eV": -8.5, "upper_mark_eV": -8.2}, "K 3p": {"electrons_per_atom": 6.0, "centre_eV": -13.9, "lower_mark_eV": -13.9, "upper_mark_eV": -13.8}, "Ta 5d": {"electrons_per_atom": 3.7, "centre_eV": -1.91, "lower_mark_eV": null, "upper_mark_eV": -1.3}, "Te 5s": {"electrons_per_atom": 1.8, "centre_eV": -10.03, "lower_mark_eV": -10.5, "upper_mark_eV": -8.9}, "Te 5p": {"electrons_per_atom": 4.8, "centre_eV": -1.45, "lower_mark_eV": -2.6, "upper_mark_eV": -0.5}}, "shares_within_0.3_eV_of_the_valence_band_top_percent": {"Te 5p": 96, "Ta 5d": 1, "the rest": 2}, "shares_within_0.3_eV_of_the_conduction_band_bottom_percent": {"Ta 5d": 65, "Te 5p": 15, "Te 5s": 1, "the rest": 19}, "shares_of_the_highest_filled_state_percent": {"Te 5p": 99, "the rest": 1}, "shares_of_the_lowest_empty_state_percent": {"Ta 5d": 69, "Te 5p": 8, "the rest": 23}}, "structure": {"cell": {"a": 8.464, "c": 9.121}, "sites": [["Cs", "2a", 0, 0, 0], ["K", "4c", 0, 0.5, 0], ["Ta", "2b", 0, 0, 0.5], ["Te", "8i", 0.1794, 0.1794, 0.3347]], "relaxed_in": "r²SCAN+rVV10", "starting_structure": "a calculated one from the Open Quantum Materials Database"}, "ground_state": {"method": "r²SCAN+rVV10", "program": "our DFT code", "energy_above_hull_meV_per_atom": 35, "magnetic_order": "none"}, "notes_on_the_results": {"notes": ["Part of Ta 5d lies far down, among the s bands, which pull its lower mark down to −5.4 eV, so that isn't given as a value.", "The highest energy at which Cs 5p holds most of the states is −8.10 eV, and the next band begins 4.90 eV above that. The highest energy at which K 3p holds most of the states is −13.80 eV, and the next band begins 3.20 eV above that."]}, "run_times": {"this_property": ["Our DFT code, r²SCAN+rVV10 single point with density of states (8 atoms, 5×5×5 k-mesh, 10×10×10 k-mesh for the density of states): 34 s on 16 vCPUs (Intel Xeon)."]}}